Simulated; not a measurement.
{"formula": "KLiUSe3", "space_group": "P2_1/m", "property": "electric field gradients and quadrupole couplings", "method": {"name": "r²SCAN+rVV10", "program": "dft", "known_error": "In our tests on 74 crystals, none a known magnet or with a U, 83 quadrupole couplings lay typically 10% from the measured ones, but small ones can be far off, and in four salts with nearly degenerate d orbitals Fe's Mössbauer splittings were mostly 1.6 to 3 times too large."}, "notes": ["The gradients are for atoms at rest. Vzz is the tensor's principal value of largest size. A coupling is the size of eQVzz/h, for the isotope's tabulated quadrupole moment Q (Stone, IAEA, INDC(NDS)-0833, 2021). A site's number counts its element's sites in the structure's order.", "Spin–orbit coupling is left out, which can move the gradients at and beside U. In our tests it moved some heavy elements' by next to nothing, and Bi's in Bi₂Se₃ by over half.", "The gradients are those of the magnetic state, whose order, uneven filling of the orbitals or slight distortion can give a site a gradient or an asymmetry that the structure's symmetry forbids. Where it makes a site's atoms differ, the largest is given. An NQR line leaves out the hyperfine field of that order, which would split it.", "The remaining notes are on the crystal's structure and ground state.", "A partly filled 5f shell has several states in r²SCAN, and a calculation can end in one that is up to 0.1 eV per atom above the lowest, with another gap and another ranking of the magnetic orders.", "The ground state's moments on uranium are the spins alone, without the orbital moments that spin–orbit coupling brings. The real moments on uranium, and their order, may be quite different, or they may vanish.", "r²SCAN puts the filled 5f levels of uranium too high and the empty ones too low, which can close a gap, and then makes its magnetic order unreliable.", "r²SCAN+rVV10 can give a metal moments that are too large, or that the real one lacks, and can choose the wrong order."], "caution": "Some of these results are doubtful; see the notes after them.", "values": {"sites": {"K": {"Vzz_1e21_V_per_m2": -0.59, "asymmetry": 0.4, "isotope": "39K", "quadrupole_coupling_size_MHz": 0.855, "highest_NQR_line_MHz": 0.439}, "Li": {"Vzz_1e21_V_per_m2": 0.04}, "U": {"Vzz_1e21_V_per_m2": null}, "Se1": {"Vzz_1e21_V_per_m2": 1.32, "asymmetry": 0.13}, "Se2": {"Vzz_1e21_V_per_m2": -1.1, "asymmetry": 0.09}, "Se3": {"Vzz_1e21_V_per_m2": 2.59, "asymmetry": 0.6}}}, "structure": {"cell": {"a": 8.869, "b": 4.243, "c": 9.313, "beta": 105.07}, "sites": [["K", "2e", 0.2022, 0.25, 0.2502], ["Li", "2e", 0.0806, 0.25, 0.5914], ["U", "2e", 0.6799, 0.25, 0.1579], ["Se", "2e", 0.1188, 0.25, 0.8709], ["Se", "2e", 0.5424, 0.25, 0.8421], ["Se", "2e", 0.7892, 0.25, 0.4629]], "relaxed_in": "r²SCAN+rVV10", "starting_structure": "a calculated one from the Alexandria database"}, "ground_state": {"method": "r²SCAN+rVV10", "program": "dft", "energy_above_hull_meV_per_atom": 22, "magnetic_order": "ferromagnetic", "kind_of_order_is_decided_in_this_method": false}, "notes_on_the_results": {"notes": ["In 10²¹ V/m², Vzz comes out as +5.74 (asymmetry 0.64) at U. That isn't given as a value, since the f shell may be partly filled, and this calculation can't be relied on for which of its orbitals are filled.", "At K, Se1, Se2 and Se3, a coarser mesh of k-points may change the gradient by up to a quarter, or by 0.04 × 10²¹ V/m² where it is small.", "At Li the asymmetry comes out as 0.92, with Vzz along c (towards a neighbouring Se), and 7Li's coupling and highest NQR line as 0.036 and 0.02 MHz. Only Vzz is given as a value, and it shows only that the gradient is near zero, since in a metal so small a one may be mostly the k-mesh's noise.", "Where the asymmetry is near 1, Vzz's sign and axis say little.", "The remaining notes are on the crystal's structure and ground state.", "The crystal lies 22 meV per atom above another structure of this formula, one from OQMD in space group Cmcm.", "The magnetic order is undecided, since the lowest states are too close to rank with confidence."]}, "run_times": {"this_property": ["r²SCAN+rVV10 single point with electric field gradients, 2 runs (12 atoms, spin-polarised): 68 s (294 k-points) and 4.1 min (560 k-points) on 16 vCPUs."]}}